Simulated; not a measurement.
{"formula": "YHf2Zn9", "space_group": "R-3m", "property": "Bader charges", "method": {"name": "r²SCAN, with Bader's analysis of the density", "program": "our DFT code", "known_error": "In our tests on over 100 crystals, our DFT code's and VASP's mean charges of an element differed by 0.01 e in the median, and by about 0.3 e at most, in perchlorates, where our DFT code's match a calculation with all the electrons."}, "notes": ["Sites are numbered by element in the order of the structure's list, and are given only where an element's atoms differ by 0.05 e or more.", "A Bader charge is not an oxidation state: in a salt it's usually smaller, and in an alloy it also counts how the atoms share the space.", "Our own script averages the atoms' charges, and gives any maximum of the density on a bond between two like atoms of a non-metal or metalloid to those atoms.", "Electrons between the atoms, as in an electride, count as an atom's unless the density has a maximum there.", "The values leave out spin–orbit coupling.", "The remaining notes are on the crystal's structure and ground state.", "r²SCAN can give a metal moments that are too large, or that the real one lacks, and can choose the wrong order."], "values": {"mean_charges_e": {"Y": 1.6, "Hf": 1.18, "Zn": -0.44}, "charges_of_unlike_sites_e": {"Zn1": -0.41, "Zn2": -0.34, "Zn3": -0.48}, "mean_basin_volumes_Å3": {"Y": 16.2, "Hf": 16.9, "Zn": 16.1}}, "structure": {"cell": {"a": 5.207, "c": 24.908}, "sites": [["Y", "3a", 0, 0, 0], ["Hf", "6c", 0, 0, 0.1446], ["Zn", "3b", 0, 0, 0.5], ["Zn", "6c", 0, 0, 0.3352], ["Zn", "18h", 0.1631, 0.8369, 0.2481]], "relaxed_in": "r²SCAN", "starting_structure": "a calculated one from the Alexandria database"}, "ground_state": {"method": "r²SCAN", "program": "our DFT code", "energy_above_hull_meV_per_atom": 0, "magnetic_order": "ferromagnetic"}, "run_times": {"this_property": ["Our DFT code, r²SCAN single point with Bader charges (12 atoms, 1,024 k-points, spin-polarised): 70 s on 16 vCPUs (AMD EPYC)."]}}